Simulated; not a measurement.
{"formula": "TlCu2ZrF8", "space_group": "C2/m", "property": "relaxed structure and formation energy", "method": {"name": "r²SCAN", "program": "our DFT code", "known_error": "On oxides and halides in our tests, it missed measured formation enthalpies by 0.07 eV per atom and volumes by 1% on average. Its competing phases and elements may have used any of our builds. Put on one zero, their energies agreed within 0.13 meV per atom in nine of ten, but about one magnetic run in fifty ended in another state."}, "notes": ["A learned potential took the relaxation's first steps, and DFT finished it. No distortion of lower symmetry was looked for, except any that an order of spins or orbitals brings, so the crystal may be unstable against one.", "The values with spin–orbit coupling rest on a further run, with no atom moved and the spins started along c. All the others leave it out. In our tests on six compounds, our DFT code and VASP differed by 0.01 eV per atom on average in the coupling's effect on the formation energy.", "The hull is built from a list of measured and predicted phases of these elements, in the same method. Most of those were relaxed by a learned potential and then loosely by DFT, which in a few left the potential's cell as it was.", "In our tests the cohesive energies of 22 transition metals missed by 0.4 eV per atom on average, and a compound carries its elements' errors in proportion.", "Without spin–orbit coupling, which lowers free atoms of Tl, Pb, Bi and Po, the cohesive energy is too high.", "The states at the Fermi level are averaged over about 0.1 eV.", "A label such as F1 counts that element's sites, in the structure's order.", "Our list of phases has no other structure of this formula, so none was compared.", "Without a U, r²SCAN can turn an insulating oxide or halide with moments into a metal.", "r²SCAN can give a metal moments that are too large, or that the real one lacks, and can choose the wrong order."], "caution": "Some of these results are doubtful; see the notes after them.", "structure": {"cell": {"a": 8.169, "b": 6.321, "c": 7.959, "beta": 110.22}, "sites": [["Tl", "2a", 0, 0, 0], ["Cu", "4i", 0.4566, 0, 0.7949], ["Zr", "2c", 0, 0, 0.5], ["F", "4i", 0.2614, 0, 0.5626], ["F", "4i", 0.3416, 0, 0.9844], ["F", "8j", 0.0303, 0.2203, 0.6912]], "relaxed_in": "r²SCAN", "before_relaxation": {"source": "a calculated one from the Alexandria database", "space_group": "C2/m", "cell": {"a": 8.296, "b": 6.571, "c": 8.003, "beta": 108.71}, "sites": [["Tl", "2a", 0, 0, 0], ["Cu", "4i", 0.4566, 0, 0.7961], ["Zr", "2c", 0, 0, 0.5], ["F", "4i", 0.26, 0, 0.5733], ["F", "4i", 0.3418, 0, 0.9932], ["F", "8j", 0.0167, 0.215, 0.6891]]}}, "values": {"formation_energy_eV_per_atom": -2.607, "energy_above_hull_meV_per_atom": 119, "cohesive_energy_eV_per_atom": 4.49, "band_gap_eV": 0.0, "states_at_fermi_level_per_eV_per_atom": 0.37, "unenhanced_sommerfeld_coefficient_mJ_per_K2_per_mol_of_atoms": 0.86, "density_g_per_cm3": 4.95, "volume_Å3_per_atom": 16.07, "magnetic_order": "ferromagnetic", "kind_of_order_is_decided_in_this_method": false, "net_moment_μB_per_formula_unit": 1.0, "formation_energy_with_spin_orbit_eV_per_atom": -2.59, "band_gap_with_spin_orbit_eV": 0.0, "states_at_fermi_level_with_spin_orbit_per_eV_per_atom": 0.37, "dimensions_of_bonding": 3, "is_polar": false, "nearest_neighbours_Å": {"Cu–F": 1.95, "Zr–F": 2.01, "Tl–F": 2.84}, "neighbours": {"Tl": "10 F (2 at 2.84, 4 at 2.91 and 4 at 3.40 Å)", "Cu": "5 F at 1.95 to 2.12 Å [CuF₅ trigonal bipyramid]", "Zr": "6 F (4 at 2.01 and 2 at 2.02 Å) [ZrF₆ octahedron]", "F1": "1 Cu at 1.98 Å and 1 Zr at 2.02 Å (Cu–F–Zr 132°)", "F2": "2 Cu at 1.95 and 2.03 Å (102° apart) and 3 Tl (1 at 2.84 and 2 at 3.40 Å)", "F3": "1 Zr at 2.01 Å, 1 Cu at 2.12 Å (Zr–F–Cu 153°) and 1 Tl at 2.91 Å"}, "shortest_distances_of_other_pairs_Å": {"Cu–Cu": 3.09, "Tl–Cu": 3.52, "Cu–Zr": 3.66, "Tl–Zr": 3.98}, "lowest_mixture_of_other_formulas": [{"formula": "TlZrF5", "space_group": "P2_1/c", "share_of_atoms": 0.583, "formation_energy_eV_per_atom": -3.494, "structure_is_from": "the Materials Project"}, {"formula": "CuF2", "space_group": "P2_1/c", "share_of_atoms": 0.375, "formation_energy_eV_per_atom": -1.833, "structure_is_from": "the Materials Project"}, {"formula": "Cu", "share_of_atoms": 0.042}], "energy_above_that_mixture_meV_per_atom": 119}, "notes_on_the_results": {"notes": ["Through its 10 F, Tl shares faces with 4 Cu, edges with 6 Tl and 2 Zr, and corners with 4 Cu. Through its 5 F, Cu shares faces with 2 Tl, an edge with 1 Cu, and corners with 2 Tl and 3 Zr. Through its 6 F, Zr shares edges with 2 Tl, and corners with 6 Cu.", "The formation energy is relative to hcp Tl, fcc Cu, ω-Zr (lower in r²SCAN than its usual form) and F₂ molecules.", "The magnetic order is undecided, since the lowest states are too close to rank with confidence.", "Any gap is under 0.05 eV. Its Fermi level lies about 0.2 eV above a gap of about 0.9 eV, with 1 electron between them for every 12 atoms, and about 0.2 eV below a gap of about 1.9 eV, with 1 hole between them for every 12 atoms."]}, "run_times": {"relaxation_and_ground_state": ["The learned potential PET-MAD, first guess at the structure, which DFT may not use (12 atoms): 13 s on 4 vCPUs (Intel Xeon).", "Our DFT code, r²SCAN single point, 5 runs (12 atoms): from 17 s (120 k-points, light settings) to 43 s (120 k-points, spin-polarised, light settings) on 4 vCPUs (Intel Xeon), summing to 2.2 min.", "Our DFT code, r²SCAN single point, 13 runs (spin-polarised, light settings): from 8 s (12 atoms, 128 k-points) to 36 s (48 atoms, 32 k-points) on 16 vCPUs (Intel Xeon), summing to 4.1 min.", "Our DFT code, r²SCAN relaxation, 5 runs (spin-polarised): from 33 s (12 atoms, 480 k-points, 2 steps) to 3.2 min (48 atoms, 120 k-points, 2 steps) on 16 vCPUs (Intel Xeon), summing to 6.1 min.", "Our DFT code, r²SCAN single point with band energies, 3 runs (12 atoms, 480 k-points, spin-polarised): from 27 s (bands at 30 k-points) to 38 s (bands at 52 k-points) on 16 vCPUs (Intel Xeon), summing to 1.7 min.", "Our DFT code, r²SCAN single point with density of states (12 atoms, 128 k-points, 1,024-point k-mesh for the density of states, spin-polarised): 29 s on 16 vCPUs (Intel Xeon).", "Our DFT code, r²SCAN+SOC single point with density of states (12 atoms, 128 k-points, 1,024-point k-mesh for the density of states): 5.0 min on 16 vCPUs (Intel Xeon).", "Together these used 4.8 vCPU-hours."]}}